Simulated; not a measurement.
{"formula": "Hf2Ni2Pd2InAl", "space_group": "P-4m2", "property": "orbital make-up of the electronic states", "method": {"name": "r²SCAN, with Löwdin's projections of the states", "program": "our DFT code", "known_error": "In our tests on 61 crystals, our DFT code and VASP agreed within 0.05 eV on a centre and 1 point on a share nine times in ten, but another choice of orbitals often changes a share by 10 to 60% of itself, and typically moves a centre by 0.1 eV, or by 0.3 for an early metal's d and 0.7 for a metal's p."}, "notes": ["Our DFT code projects the states on free atoms' orbitals, made orthogonal by Löwdin's method, and our own script averages over energy, so counts and shares are approximate.", "A shell's centre is the mean energy of the middle 80% of its filled states, over all its element's atoms, and its marks are the means around their 10% and 90% points. Its count includes its share of the bonds, so a formally empty shell has one too.", "Energies are from the Fermi level, and states are counted down to −12 eV, or −17 for Hf 5d, In 5s, In 5p and Al 3p. A shell may have gaps between its marks, so its centre is a mean and needn't be a level. Weight in a distant band can pull a mark far out, and the centre too.", "Densities of states are of both spins, and are converged to about 5%, except beside narrow peaks and in dips. Those at the Fermi level are averaged over about 0.1 eV, so beside a steep edge they take in its tail.", "The rest of the states lies in shells that aren't named, such as most elements' outer s, or in no orbital, as between the atoms. Most metals' empty p shells aren't projected on, so their neighbours' counts and shares take in part of that weight.", "These states are calculated without spin–orbit coupling, which would split Hf 5d and In 5p."], "structure": {"cell": {"a": 4.447, "c": 6.378}, "sites": [["Hf", "1a", 0, 0, 0], ["Hf", "1c", 0.5, 0.5, 0.5], ["Ni", "2g", 0, 0.5, 0.2653], ["Pd", "2g", 0, 0.5, 0.7343], ["In", "1b", 0.5, 0.5, 0], ["Al", "1d", 0, 0, 0.5]], "relaxed_in": "r²SCAN", "starting_structure": "a calculated one from the Open Quantum Materials Database"}, "values": {"filled_shells": {"Hf 5d": {"electrons_per_atom": 3.0, "centre_eV": -2.96, "lower_mark_eV": -6.0, "upper_mark_eV": -0.5}, "Ni 3d": {"electrons_per_atom": 8.9, "centre_eV": -1.94, "lower_mark_eV": -3.1, "upper_mark_eV": -0.9}, "Pd 4d": {"electrons_per_atom": 9.2, "centre_eV": -4.09, "lower_mark_eV": -5.3, "upper_mark_eV": -2.2}, "In 5s": {"electrons_per_atom": 1.1, "centre_eV": -6.75, "lower_mark_eV": -8.6, "upper_mark_eV": -2.4}, "In 5p": {"electrons_per_atom": 2.6, "centre_eV": -3.31, "lower_mark_eV": -6.1, "upper_mark_eV": -0.6}, "Al 3p": {"electrons_per_atom": 2.5, "centre_eV": -3.36, "lower_mark_eV": -6.0, "upper_mark_eV": -0.6}}, "states_at_the_fermi_level_per_eV_per_atom": 0.59, "mean_states_per_eV_per_atom_in_ranges_from_the_fermi_level": {"−1.5 to 0 eV": 0.58, "−0.3 to 0 eV": 0.57, "0 to 0.3 eV": 0.59, "0 to 1.5 eV": 0.38}, "shares_at_the_fermi_level_percent": {"Hf 5d": 34, "Ni 3d": 29, "Pd 4d": 12, "Al 3p": 8, "In 5p": 8, "the rest": 8}, "states_at_the_fermi_level_per_eV_per_atom_of_its_element": {"Hf 5d": 0.8, "Ni 3d": 0.69, "Pd 4d": 0.29, "In 5s": 0.021, "In 5p": 0.36, "Al 3p": 0.39}}, "ground_state": {"method": "r²SCAN", "program": "our DFT code", "energy_above_hull_meV_per_atom": 68, "magnetic_order": "none"}, "notes_on_the_results": {"notes": ["Within 1.5 eV of the Fermi level the density of states, per eV and atom and averaged over about 0.1 eV, is highest (0.99) at −0.85 eV. It stays above half of that from −1.03 to +0.38 eV. Within 1.5 eV of the Fermi level it is lowest (0.18) at −1.20 eV."]}, "run_times": {"this_property": ["Our DFT code, r²SCAN single point with density of states (8 atoms, 384 k-points, 2,475-point k-mesh for the density of states): 32 s on 16 vCPUs (AMD EPYC)."]}}